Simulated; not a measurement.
{"formula": "SrSc2F8", "space_group": "C2/m", "property": "electronic permittivity and Born charges", "method": {"name": "HSE06 perturbation theory, with the ions held, on the structure from r²SCAN", "program": "dft", "known_error": "In our tests of HSE06 on 19 crystals without moments, the electronic permittivity was typically 2% from the measured one, and at worst 35% too low."}, "notes": ["The indices and the reflectance, at normal incidence, hold well below the gap and above the vibrations, and the polarisability is by Clausius and Mossotti's relation. A single permittivity is a mean over directions, and the single index and the reflectance follow from the mean electronic permittivity. The principal indices are listed lowest first, and the birefringence is their spread.", "Tensors have x along a and y in the plane of a and b, and a Born tensor is that of the atom at its site's listed position, with a row for each direction of the field. An element's sites are numbered in the structure's order.", "The structure's stability wasn't tested in HSE06.", "The remaining notes are on the crystal's structure and ground state.", "The gap of a halide in r²SCAN is typically 25 to 35% too narrow, by our tests."], "values": {"electronic_permittivity": 2.5, "refractive_index": 1.58, "principal_refractive_indices": [1.561, 1.586, 1.595], "birefringence": 0.034, "reflectance_below_the_gap": 0.051, "electronic_polarisability_Å3_per_formula_unit": 10.1, "electronic_permittivity_tensor": [[2.51, 0, -0.02], [0, 2.54, 0], [-0.02, 0, 2.44]], "born_charges_e": [{"site": "Sr", "mean": 2.57, "tensor": [[2.51, 0, 0.03], [0, 2.67, 0], [0.1, 0, 2.52]]}, {"site": "Sc", "mean": 3.7, "tensor": [[3.78, 0, -0.11], [0, 3.77, 0], [-0.15, 0, 3.54]]}, {"site": "F1", "mean": -1.26, "tensor": [[-0.79, 0, 0.18], [0, -1.06, 0], [0.23, 0, -1.95]]}, {"site": "F2", "mean": -1.22, "tensor": [[-1.0, 0, -0.24], [0, -1.65, 0], [-0.23, 0, -1.01]]}, {"site": "F3", "mean": -1.25, "tensor": [[-1.62, 0.09, 0.07], [0.13, -1.2, 0.04], [0.05, 0.06, -0.92]]}]}, "structure": {"cell": {"a": 6.547, "b": 9.784, "c": 4.026, "beta": 100.07}, "sites": [["Sr", "2a", 0, 0, 0], ["Sc", "4h", 0, 0.3237, 0.5], ["F", "4g", 0, 0.2593, 0], ["F", "4i", 0.3928, 0, 0.2216], ["F", "8j", 0.1894, 0.1388, 0.5674]], "relaxed_in": "r²SCAN", "starting_structure": "a calculated one from the Alexandria database"}, "ground_state": {"method": "r²SCAN", "program": "dft", "energy_above_hull_meV_per_atom": 13, "magnetic_order": "none"}, "run_times": {"this_property": ["HSE06 single point (11 atoms, 24 k-points): 8 s on 16 vCPUs (AMD EPYC).", "HSE06 DFPT permittivity and Born charges with their ground state (11 atoms, 24 k-points, further k-points of its own for the field's response): 30 s on 16 vCPUs (AMD EPYC).", "Together these used 10 vCPU-minutes."]}}